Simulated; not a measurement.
{"material": "amorphous As₂₇Sb₂₃Se₅₀", "family": "infrared chalcogenide glasses", "design": {"base": "Se", "second": "As", "second_percent": 27, "third": "Sb", "third_percent": 23, "fourth": null, "fourth_percent": 0}, "nominal_atomic_percent": {"As": 27.0, "Sb": 23.0, "Se": 50.0}, "method": "One cell of this glass, which learned potentials quenched from the melt and DFT then relaxed. One cell's values scatter about the glass's. The melts were cooled under a load, which was chosen to bring six trial glasses near their measured densities. So fast a quench leaves more disorder than a real glass has, and the composition may really crystallise or unmix. VASP then calculated the cells in r²SCAN+rVV10 at one k-point, without spin. A cell counts as relaxed if no force is over 0.15 eV/Å. A learned potential proposes how the ions follow a strain or a field, and directions in which it slides are pinned. That can leave one cell's modulus a fifth too high. The moduli are Voigt's averages, an upper bound. Neighbours are counted within 0.4 Å of the sum of their covalent radii but not across four-membered rings, and their means are over the atoms. The mean bond length averages each kind of bond's median. The formation energy is from the elements' crystals and molecules, whose runs had their own cutoff and k-meshes, with no correction. The electrons' responses are plain r²SCAN's. The spectrum is of independent electrons on a finer mesh, with the empty bands raised by HSE06's shift. Tauc's line is fitted where α is 100,000 to 400,000 per cm. The index is at 1550 nm, from that spectrum alone. The index leaves out the defects' absorption, below the Tauc gap or under 0.25 eV in r²SCAN. A nearly gapless cell's index can be a fifth from the others'.", "check_against_measurements": {"summary": "Against measurements on chalcogenide films and glasses, this method's mean error, and its root-mean-square error in a change, were: density 3% low and 4% (32 cases, and 1 with no value); Young's modulus 14% low and 20% (32 cases); index 7% high and 11% (18 cases); dielectric constant κ 4% high and 24% (8 cases, and 2 with no value); Tauc gap 22% low and 29% (27 cases). Over amorphous materials of all sorts, they were 1% high and 2% for 50 bond lengths, and 1% high and 13% for 53 coordination numbers. Between like materials the Tauc gap did no better than predicting no change. There were too few cases to judge dielectric constant κ. No formation energy or thermal conductivity was compared.", "properties": {"density": {"bar": "met", "least_change_taken_as_resolved": "10%"}, "Young's modulus": {"bar": "missed, with an error in a change of 20%, against a bar of 13% and 44% for predicting no change", "least_change_taken_as_resolved": "22%"}, "refractive index": {"bar": "missed, with an error in a change of 11%, against a bar of 3.5% and 22% for predicting no change", "least_change_taken_as_resolved": "13%"}, "mean bond length": {"bar": "missed, with an error in a change of 2.7% among films, against a bar of 2% and 22% for predicting no change", "least_change_taken_as_resolved": "4%"}, "mean coordination number": {"bar": "missed, with an error in a change of 13% (15% among films), against a bar of 10% and 69% for predicting no change", "least_change_taken_as_resolved": "17%"}}, "failed": {"Tauc gap, between like materials": "an error in a change of 29%, against a bar of 9% and 24% for predicting no change"}}, "atoms_in_the_cell": {"As": 27, "Sb": 23, "Se": 50}, "density_g_per_cm3": 5.014, "youngs_modulus_gpa": 20.436, "mean_coordination": 2.56, "mean_bond_length_angstrom": 2.556, "formation_energy_ev_per_atom": -0.086, "bulk_modulus_gpa": 19.012, "shear_modulus_gpa": 7.736, "failures": [], "structure_from_the_learned_potential": {"cubic_cell_side_angstrom": 14.341, "positions_angstrom": {"As": [[5.981, 7.133, 9.193], [3.003, 1.035, 7.228], [0.783, 3.072, 9.486], [7.279, 11.959, 14.278], [2.814, 1.665, 9.641], [1.276, 2.605, 6.409], [14.322, 10.565, 9.926], [12.928, 13.948, 14.064], [3.869, 1.642, 3.885], [11.164, 3.155, 5.341], [11.579, 7.063, 5.944], [2.171, 9.682, 13.386], [8.404, 1.945, 10.952], [10.977, 8.356, 2.377], [1.684, 13.273, 7.668], [4.564, 9.449, 12.95], [1.658, 13.831, 10.081], [6.077, 7.828, 1.192], [4.853, 11.448, 14.247], [13.926, 14.192, 6.766], [7.617, 7.561, 3.178], [6.588, 0.447, 11.896], [9.513, 0.36, 0.419], [1.25, 4.533, 11.408], [9.136, 2.352, 13.265], [14.161, 12.687, 1.457], [7.065, 14.292, 0.774]], "Sb": [[7.661, 12.676, 8.323], [4.422, 5.734, 12.042], [12.892, 14.116, 3.296], [11.746, 3.694, 10.804], [10.888, 10.74, 13.743], [3.932, 12.364, 10.477], [10.401, 0.544, 7.968], [4.799, 3.952, 5.018], [5.28, 10.807, 3.064], [0.585, 9.842, 7.232], [0.417, 7.494, 1.71], [11.132, 10.539, 6.948], [7.295, 4.038, 2.118], [1.038, 0.53, 13.374], [4.399, 11.518, 6.534], [9.279, 0.193, 4.124], [7.959, 4.259, 7.497], [2.712, 4.034, 0.363], [13.659, 3.952, 2.552], [3.451, 7.868, 5.45], [12.519, 8.493, 10.037], [9.486, 6.989, 12.44], [8.261, 8.634, 9.38]], "Se": [[4.05, 8.626, 2.297], [12.357, 10.138, 1.495], [4.213, 2.198, 1.539], [13.54, 1.743, 10.703], [10.786, 10.469, 9.573], [7.892, 12.743, 12.114], [11.181, 3.525, 13.415], [6.527, 5.257, 10.579], [5.23, 5.595, 1.512], [11.753, 8.459, 12.8], [1.475, 5.36, 2.933], [12.734, 5.937, 1.092], [9.858, 1.962, 2.175], [7.892, 8.956, 11.986], [1.828, 14.021, 1.39], [13.47, 7.568, 7.47], [11.722, 2.793, 7.672], [13.404, 5.647, 11.236], [7.261, 3.617, 13.866], [5.662, 0.117, 9.734], [9.97, 6.406, 9.989], [2.65, 6.031, 10.159], [10.253, 0.473, 10.575], [8.958, 6.016, 1.853], [2.085, 9.888, 10.949], [9.658, 8.393, 6.547], [12.716, 12.13, 12.498], [6.132, 13.436, 6.357], [5.759, 9.554, 5.424], [9.301, 4.764, 5.298], [1.477, 1.895, 4.109], [9.1, 11.891, 6.163], [3.427, 12.215, 4.124], [2.794, 4.47, 6.589], [2.823, 8.713, 7.888], [3.978, 3.201, 12.496], [13.075, 4.559, 5.089], [12.386, 13.233, 8.356], [6.927, 13.989, 3.153], [12.473, 8.563, 4.268], [10.659, 12.734, 2.893], [1.505, 9.034, 4.46], [3.829, 13.224, 12.918], [6.512, 6.349, 6.97], [8.908, 9.576, 2.838], [0.356, 2.915, 14.196], [13.95, 12.535, 5.038], [1.497, 7.334, 13.625], [6.313, 10.582, 8.927], [6.292, 2.495, 6.587]]}}, "structure_relaxed_by_dft": {"cubic_cell_side_angstrom": 14.268, "positions_angstrom": {"As": [[5.746, 6.585, 8.912], [3.188, 1.11, 7.423], [0.936, 2.977, 9.88], [6.98, 12.004, 0.29], [2.952, 1.496, 9.904], [1.578, 2.84, 6.598], [14.18, 10.204, 9.514], [12.712, 13.595, 13.71], [3.853, 1.414, 4.056], [11.395, 2.786, 5.559], [11.595, 7.454, 4.776], [1.79, 9.749, 12.926], [8.708, 1.922, 11.03], [10.503, 9.043, 1.75], [1.811, 13.322, 7.611], [4.216, 10.206, 12.729], [1.655, 13.611, 10.079], [6.235, 7.967, 1.161], [4.441, 12.008, 0.153], [13.943, 14.191, 6.61], [7.404, 7.637, 3.301], [6.682, 0.697, 11.979], [9.766, 0.116, 1.241], [1.312, 4.547, 11.759], [9.197, 2.381, 13.412], [13.766, 12.13, 1.151], [7.238, 0.061, 1.156]], "Sb": [[7.545, 12.3, 8.683], [4.613, 5.541, 11.988], [13.477, 14.137, 2.821], [11.756, 3.702, 10.984], [10.731, 10.828, 12.242], [3.972, 12.135, 10.729], [10.493, 0.439, 8.249], [5.167, 3.636, 4.968], [5.436, 10.961, 3.537], [0.465, 9.709, 6.761], [0.267, 7.772, 1.613], [10.947, 10.521, 6.55], [7.168, 4.227, 1.771], [0.804, 0.483, 13.144], [4.074, 11.13, 6.939], [8.999, 0.56, 4.608], [8.174, 3.926, 7.55], [2.794, 3.756, 0.684], [13.344, 4.217, 2.549], [3.228, 7.729, 4.853], [12.279, 8.243, 9.573], [9.742, 6.733, 12.652], [7.939, 8.135, 9.46]], "Se": [[4.256, 9.13, 1.971], [10.794, 11.175, 0.644], [4.196, 1.778, 1.674], [13.611, 1.519, 10.919], [10.586, 10.272, 9.193], [7.753, 12.795, 12.444], [11.313, 3.43, 13.549], [6.232, 4.592, 10.158], [5.104, 5.836, 1.485], [11.982, 8.525, 12.276], [1.187, 5.73, 3.0], [12.377, 6.191, 1.206], [9.713, 2.154, 2.559], [7.816, 8.389, 12.078], [1.481, 13.594, 1.512], [13.392, 7.484, 6.414], [11.903, 2.636, 7.924], [13.461, 5.65, 11.311], [7.657, 4.262, 13.457], [6.02, 0.184, 9.758], [9.929, 5.842, 10.282], [2.703, 5.803, 10.226], [10.384, 0.203, 10.828], [8.94, 6.143, 2.179], [1.923, 9.323, 10.501], [9.782, 8.194, 6.146], [13.0, 12.073, 11.85], [5.825, 13.018, 6.851], [5.517, 9.27, 5.568], [9.526, 4.355, 5.377], [1.583, 2.215, 4.275], [8.816, 11.863, 6.163], [3.371, 12.112, 4.571], [3.347, 4.511, 6.587], [2.429, 8.127, 7.362], [4.004, 3.109, 12.718], [13.085, 4.417, 5.218], [12.497, 13.015, 8.132], [6.716, 14.206, 3.488], [12.173, 9.497, 3.485], [10.298, 13.064, 3.219], [1.539, 9.318, 3.887], [4.088, 13.779, 12.82], [6.834, 6.035, 6.814], [8.539, 9.755, 2.968], [0.421, 2.741, 0.13], [13.983, 12.58, 4.827], [1.861, 7.435, 13.724], [6.145, 10.131, 9.297], [6.499, 2.144, 6.641]]}}, "run_times": ["melt and quench on a learned NEP in LAMMPS, and an anneal on PET-MAD-S 1.6, 6 runs (100 atoms): 958 to 1,245 s each on 4 vCPUs (AMD EPYC).", "r²SCAN+rVV10 relaxation in VASP, 6 runs (100 atoms): 857 to 2,923 s each on 16 vCPUs (AMD EPYC, Intel Xeon).", "r²SCAN response to a field in VASP, 3 runs (100 atoms): 1,098 to 2,960 s each on 16 vCPUs (AMD EPYC, Intel Xeon).", "r²SCAN+rVV10 force constants in VASP, 3 runs (100 atoms): 391 to 553 s each on 16 vCPUs (AMD EPYC, Intel Xeon).", "r²SCAN+rVV10 elastic constants in VASP, 6 runs (100 atoms): 851 to 1,194 s each on 16 vCPUs (AMD EPYC, Intel Xeon).", "HSE06 levels in VASP, 4 runs (100 atoms): 156 to 401 s each on 16 vCPUs (AMD EPYC, Intel Xeon).", "r²SCAN optical spectrum in VASP, 4 runs (100 atoms): 402 to 1,083 s each on 16 vCPUs (AMD EPYC).", "r²SCAN response to a field in VASP, with no result: 6,981 s on 16 vCPUs (AMD EPYC)."]}